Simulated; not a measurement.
{"series": "Hf0.5Zr0.5O2 with 2n Al on cation sites and n anion vacancies, in a cell of 32 formula units, as a (001) film at +2% strain", "what_changes": "the number n", "about": "These values are gathered from the members' own records, and the series may have further members that aren't given here. A pair of members is compared in the methods that have both. The methods disagree on it if two put it in opposite orders, each by more than any stated margin, and it's otherwise too close to tell if one is within that margin. Signs are counted likewise. A percentage is null where the mean size is within the margin. Agreement between methods doesn't show that they're right.", "quantities": [{"quantity": "the monoclinic (P2₁/c) phase's energy over that of the polar phase in the film's named orientation, in meV per formula unit", "methods_and_checks": ["DFT, from structures that the learned potential PET-MAD proposed. Each semilocal functional has its own relaxations, and any other method is a single point on those of r²SCAN+rVV10. A film is a bulk cell, strained from its own composition's stress-free polar phase. This phase takes its lowest orientation on that plane in r²SCAN+rVV10, while the polar one that it's set against isn't turned. The other methods mostly keep that orientation, which needn't be their lowest. The nearest checks against measurements follow, for r²SCAN+rVV10. The tetragonal phase's energy over the monoclinic's at 0 K, against the heats of that change in hot HfO2 and ZrO2: 28% too high on 2 values (mark 30%); the change is 98% off. This missed our marks. Whether the dopants with which one lab found a high remanent polarisation (Y, La, Sr, Ba, Nd, Sm and Er) favour polar over monoclinic HfO2, at 6.25%, more than those with a low one (Al, Ga, In, Mg, Co and Ni): 42 of 42 pairs go the right way. This met our marks. The order within either group wasn't tested. Which way HfO2's phases move with more Y, Sr, Ba, Mg or Ce, against experiment: 5 of 6 go the right way. This met our marks. The wrong one is Mg's."], "members": [{"member": "n = 0 (Hf16Zr16O64)", "r²SCAN+rVV10": -70.7, "r²SCAN": -87.9, "PBEsol": -87.8, "LDA": -76.8, "HSE06": -97.8}, {"member": "n = 1 (Hf15Zr15Al2O63)", "note": "The polar phase isn't kept in r²SCAN.", "r²SCAN+rVV10": -63.1, "PBEsol": -79.2, "LDA": -68.3, "HSE06": -88.3}, {"member": "n = 2 (Hf14Zr14Al4O62)", "note": "No value, as the polar phase relaxed to a structure nearer to the tetragonal phase."}], "agreement": {"margin": 2.0, "all methods": {"on_each_member's_sign": {"agree": 2, "disagree": 0}, "on_each_pair's_order": {"agree": 1, "disagree": 0}}, "PBEsol against r²SCAN+rVV10": {"on_each_member's_sign": {"agree": 2, "disagree": 0}, "on_each_pair's_order": {"agree": 1, "disagree": 0}, "mean_difference": -16.6, "mean_absolute_difference_as_percent_of_the_mean_size": 24.8, "mean_absolute_difference_in_changes_between_members_as_percent_of_their_mean_size": 13.2}, "LDA against r²SCAN+rVV10": {"on_each_member's_sign": {"agree": 2, "disagree": 0}, "on_each_pair's_order": {"agree": 1, "disagree": 0}, "mean_difference": -5.65, "mean_absolute_difference_as_percent_of_the_mean_size": 8.4, "mean_absolute_difference_in_changes_between_members_as_percent_of_their_mean_size": 11.8}, "HSE06 against r²SCAN+rVV10": {"on_each_member's_sign": {"agree": 2, "disagree": 0}, "on_each_pair's_order": {"agree": 1, "disagree": 0}, "mean_difference": -26.1, "mean_absolute_difference_as_percent_of_the_mean_size": 39.1, "mean_absolute_difference_in_changes_between_members_as_percent_of_their_mean_size": 25.0}}}, {"quantity": "the best-oriented polar phase's energy over that of the polar phase in the film's named orientation, in meV per formula unit", "methods_and_checks": ["DFT, from structures that the learned potential PET-MAD proposed. Each semilocal functional has its own relaxations, and any other method is a single point on those of r²SCAN+rVV10. A film is a bulk cell, strained from its own composition's stress-free polar phase. This phase takes its lowest orientation on that plane in r²SCAN+rVV10, while the polar one that it's set against isn't turned. The other methods mostly keep that orientation, which needn't be their lowest. The nearest checks against measurements follow, for r²SCAN+rVV10. The tetragonal phase's energy over the monoclinic's at 0 K, against the heats of that change in hot HfO2 and ZrO2: 28% too high on 2 values (mark 30%); the change is 98% off. This missed our marks. Whether the dopants with which one lab found a high remanent polarisation (Y, La, Sr, Ba, Nd, Sm and Er) favour polar over monoclinic HfO2, at 6.25%, more than those with a low one (Al, Ga, In, Mg, Co and Ni): 42 of 42 pairs go the right way. This met our marks. The order within either group wasn't tested. Which way HfO2's phases move with more Y, Sr, Ba, Mg or Ce, against experiment: 5 of 6 go the right way. This met our marks. The wrong one is Mg's."], "members": [{"member": "n = 0 (Hf16Zr16O64)", "r²SCAN+rVV10": -12.2, "r²SCAN": -12.3, "PBEsol": -11.0, "LDA": -10.4, "HSE06": -11.6}, {"member": "n = 1 (Hf15Zr15Al2O63)", "note": "The polar phase isn't kept in r²SCAN.", "r²SCAN+rVV10": -12.9, "PBEsol": -12.0, "LDA": -11.9, "HSE06": -11.9}, {"member": "n = 2 (Hf14Zr14Al4O62)", "note": "No value, as the polar phase relaxed to a structure nearer to the tetragonal phase."}], "agreement": {"margin": 2.0, "all methods": {"on_each_member's_sign": {"agree": 2, "disagree": 0}, "on_each_pair's_order": {"agree": 0, "disagree": 0, "too_close_to_tell": 1}}, "PBEsol against r²SCAN+rVV10": {"on_each_member's_sign": {"agree": 2, "disagree": 0}, "on_each_pair's_order": {"agree": 0, "disagree": 0, "too_close_to_tell": 1}, "mean_difference": 1.05, "mean_absolute_difference_as_percent_of_the_mean_size": 8.4, "mean_absolute_difference_in_changes_between_members_as_percent_of_their_mean_size": null}, "LDA against r²SCAN+rVV10": {"on_each_member's_sign": {"agree": 2, "disagree": 0}, "on_each_pair's_order": {"agree": 0, "disagree": 0, "too_close_to_tell": 1}, "mean_difference": 1.4, "mean_absolute_difference_as_percent_of_the_mean_size": 11.2, "mean_absolute_difference_in_changes_between_members_as_percent_of_their_mean_size": null}, "HSE06 against r²SCAN+rVV10": {"on_each_member's_sign": {"agree": 2, "disagree": 0}, "on_each_pair's_order": {"agree": 0, "disagree": 0, "too_close_to_tell": 1}, "mean_difference": 0.8, "mean_absolute_difference_as_percent_of_the_mean_size": 6.4, "mean_absolute_difference_in_changes_between_members_as_percent_of_their_mean_size": null}}}, {"quantity": "the polar phase's gap, in eV", "methods_and_checks": ["DFT, from structures that the learned potential PET-MAD proposed. Each semilocal functional has its own relaxations, and any other method is a single point on those of r²SCAN+rVV10. A film is a bulk cell, strained from its own composition's stress-free polar phase. The gap counts a defect's level. The nearest checks against measurements follow. The HSE06 gap, against a film of Hf0.5Zr0.5O2: 6% too high on 1 value (mark 10%). This met our marks."], "members": [{"member": "n = 0 (Hf16Zr16O64)", "r²SCAN+rVV10": 4.56, "r²SCAN": 4.59, "PBEsol": 4.03, "LDA": 4.04, "HSE06": 5.7}, {"member": "n = 1 (Hf15Zr15Al2O63)", "note": "The polar phase isn't kept in r²SCAN.", "r²SCAN+rVV10": 3.92, "PBEsol": 3.5, "LDA": 3.49, "HSE06": 5.04}, {"member": "n = 2 (Hf14Zr14Al4O62)", "note": "No value, as the polar phase relaxed to a structure nearer to the tetragonal phase."}], "agreement": {"margin": 0.03, "all methods": {"on_each_member's_sign": {"agree": 2, "disagree": 0}, "on_each_pair's_order": {"agree": 1, "disagree": 0}}, "PBEsol against r²SCAN+rVV10": {"on_each_member's_sign": {"agree": 2, "disagree": 0}, "on_each_pair's_order": {"agree": 1, "disagree": 0}, "mean_difference": -0.475, "mean_absolute_difference_as_percent_of_the_mean_size": 11.2, "mean_absolute_difference_in_changes_between_members_as_percent_of_their_mean_size": 17.2}, "LDA against r²SCAN+rVV10": {"on_each_member's_sign": {"agree": 2, "disagree": 0}, "on_each_pair's_order": {"agree": 1, "disagree": 0}, "mean_difference": -0.475, "mean_absolute_difference_as_percent_of_the_mean_size": 11.2, "mean_absolute_difference_in_changes_between_members_as_percent_of_their_mean_size": 14.1}, "HSE06 against r²SCAN+rVV10": {"on_each_member's_sign": {"agree": 2, "disagree": 0}, "on_each_pair's_order": {"agree": 1, "disagree": 0}, "mean_difference": 1.13, "mean_absolute_difference_as_percent_of_the_mean_size": 26.7, "mean_absolute_difference_in_changes_between_members_as_percent_of_their_mean_size": 3.1}}}, {"quantity": "the barrier to uniform reversal by the tetragonal structure, in meV per formula unit", "methods_and_checks": ["DFT, from structures that the learned potential PET-MAD proposed. Each semilocal functional has its own relaxations, and any other method is a single point on those of r²SCAN+rVV10. A film is a bulk cell, strained from its own composition's stress-free polar phase. A barrier is its top over the starting state, so it leaves out the larger climb from any lower structure on the way. Barriers have no measured values. The nearest checks against measurements follow, for r²SCAN+rVV10. The steepest slope of a uniform reversal's energy against its polarisation, on the route where it's least, against the coercive fields along c of (111) HfO2 films with Ce, Y or Zr: 7.7 times as large on 5 values (mark 50%). This missed our marks. Films switch by nuclei and moving walls."], "members": [{"member": "n = 0 (Hf16Zr16O64)", "note": "Its own record lists a doubt. In r²SCAN the band by the tetragonal structure falls into another phase, and has its top between two forms of that, so its top (46.3 meV per formula unit) isn't counted as this route's barrier. In LDA the band by the tetragonal structure falls into another phase, and has its top between two forms of that, so its top (61.6 meV per formula unit) isn't counted as this route's barrier.", "r²SCAN+rVV10": 61.0, "PBEsol": 60.6, "HSE06": 61.8}, {"member": "n = 1 (Hf15Zr15Al2O63)", "note": "The polar phase isn't kept in r²SCAN. Its own record lists a doubt. In r²SCAN+rVV10 the band by the tetragonal structure passes through a structure 44 meV per formula unit below both polar states. The barrier that is given counts from the start, and the climb out of that structure is larger. The structure found as the top of the route by the tetragonal structure lies no higher than an end of its path in HSE06 (25.4 meV per formula unit), so it's no top there, and isn't given as a barrier.", "r²SCAN+rVV10": 32.3, "PBEsol": 29.0, "LDA": 39.3}, {"member": "n = 2 (Hf14Zr14Al4O62)", "note": "No value, as the polar phase relaxed to a structure nearer to the tetragonal phase."}], "agreement": {"margin": 2.0, "all methods": {"on_each_member's_sign": {"agree": 2, "disagree": 0}, "on_each_pair's_order": {"agree": 1, "disagree": 0}}, "PBEsol against r²SCAN+rVV10": {"on_each_member's_sign": {"agree": 2, "disagree": 0}, "on_each_pair's_order": {"agree": 1, "disagree": 0}, "mean_difference": -1.85, "mean_absolute_difference_as_percent_of_the_mean_size": 4.0, "mean_absolute_difference_in_changes_between_members_as_percent_of_their_mean_size": 10.1}}}, {"quantity": "the barrier to uniform reversal across the cation planes, in meV per formula unit", "methods_and_checks": ["DFT, from structures that the learned potential PET-MAD proposed. Each semilocal functional has its own relaxations, and any other method is a single point on those of r²SCAN+rVV10. A film is a bulk cell, strained from its own composition's stress-free polar phase. A barrier is its top over the starting state, so it leaves out the larger climb from any lower structure on the way. Barriers have no measured values. The nearest checks against measurements follow, for r²SCAN+rVV10. The steepest slope of a uniform reversal's energy against its polarisation, on the route where it's least, against the coercive fields along c of (111) HfO2 films with Ce, Y or Zr: 7.7 times as large on 5 values (mark 50%). This missed our marks. Films switch by nuclei and moving walls."], "members": [{"member": "n = 0 (Hf16Zr16O64)", "r²SCAN+rVV10": 153.2, "r²SCAN": 173.6, "PBEsol": 155.6, "LDA": 142.1, "HSE06": 193.9}, {"member": "n = 1 (Hf15Zr15Al2O63)", "note": "The polar phase isn't kept in r²SCAN.", "r²SCAN+rVV10": 168.4, "PBEsol": 163.7, "LDA": 149.5, "HSE06": 204.4}, {"member": "n = 2 (Hf14Zr14Al4O62)", "note": "No value, as the polar phase relaxed to a structure nearer to the tetragonal phase."}], "agreement": {"margin": 2.0, "all methods": {"on_each_member's_sign": {"agree": 2, "disagree": 0}, "on_each_pair's_order": {"agree": 1, "disagree": 0}}, "PBEsol against r²SCAN+rVV10": {"on_each_member's_sign": {"agree": 2, "disagree": 0}, "on_each_pair's_order": {"agree": 1, "disagree": 0}, "mean_difference": -1.15, "mean_absolute_difference_as_percent_of_the_mean_size": 2.2, "mean_absolute_difference_in_changes_between_members_as_percent_of_their_mean_size": 46.7}, "LDA against r²SCAN+rVV10": {"on_each_member's_sign": {"agree": 2, "disagree": 0}, "on_each_pair's_order": {"agree": 1, "disagree": 0}, "mean_difference": -15.0, "mean_absolute_difference_as_percent_of_the_mean_size": 9.3, "mean_absolute_difference_in_changes_between_members_as_percent_of_their_mean_size": 51.3}, "HSE06 against r²SCAN+rVV10": {"on_each_member's_sign": {"agree": 2, "disagree": 0}, "on_each_pair's_order": {"agree": 1, "disagree": 0}, "mean_difference": 38.4, "mean_absolute_difference_as_percent_of_the_mean_size": 23.8, "mean_absolute_difference_in_changes_between_members_as_percent_of_their_mean_size": 30.9}}}, {"quantity": "the barrier on the lowest free path found, in meV per formula unit", "methods_and_checks": ["DFT, from structures that the learned potential PET-MAD proposed. Each semilocal functional has its own relaxations, and any other method is a single point on those of r²SCAN+rVV10. A film is a bulk cell, strained from its own composition's stress-free polar phase. A barrier is its top over the starting state, so it leaves out the larger climb from any lower structure on the way. On a free path the rows of atoms needn't reverse in step, so its barrier depends on the cell's size. The main method is r²SCAN+rVV10. The other methods have only the saddle that is highest in the main one. Barriers have no measured values. The nearest checks against measurements follow, for r²SCAN+rVV10. The steepest slope of a uniform reversal's energy against its polarisation, on the route where it's least, against the coercive fields along c of (111) HfO2 films with Ce, Y or Zr: 7.7 times as large on 5 values (mark 50%). This missed our marks. Films switch by nuclei and moving walls."], "members": [{"member": "n = 0 (Hf16Zr16O64)", "note": "Its rows are in step at its top. Its own record lists a doubt. In PET-MAD the free path passes through a structure 68 meV per formula unit below both polar states. The barrier that is given counts from the start, and the climb out of that structure is larger. On the free path HSE06 has only a point at the r²SCAN+rVV10 top, and is much lower there. Its own top may lie elsewhere on that path and be higher.", "r²SCAN+rVV10": 19.9, "r²SCAN": 12.5, "PBEsol": 17.5, "LDA": 27.0, "HSE06": 10.0}, {"member": "n = 1 (Hf15Zr15Al2O63)", "note": "The polar phase isn't kept in r²SCAN. Its rows are in step at its top. Not every route had a reversed state to search towards. Its own record lists a doubt. In PET-MAD the free path passes through a structure 69 meV per formula unit below both polar states. The barrier that is given counts from the start, and the climb out of that structure is larger. The structure found as the free path's top lies no higher than an end of its path in LDA (28.6 meV per formula unit) and HSE06 (25.3 meV per formula unit), so it's no top there, and isn't given as a barrier.", "r²SCAN+rVV10": 31.2, "PBEsol": 27.7}, {"member": "n = 2 (Hf14Zr14Al4O62)", "note": "No value, as the polar phase relaxed to a structure nearer to the tetragonal phase."}], "agreement": {"margin": 2.0, "all methods": {"on_each_member's_sign": {"agree": 2, "disagree": 0}, "on_each_pair's_order": {"agree": 1, "disagree": 0}}, "PBEsol against r²SCAN+rVV10": {"on_each_member's_sign": {"agree": 2, "disagree": 0}, "on_each_pair's_order": {"agree": 1, "disagree": 0}, "mean_difference": -2.95, "mean_absolute_difference_as_percent_of_the_mean_size": 11.5, "mean_absolute_difference_in_changes_between_members_as_percent_of_their_mean_size": 9.7}}}, {"quantity": "the polarisation that reverses by the tetragonal structure, in μC/cm²", "methods_and_checks": ["DFT, from structures that the learned potential PET-MAD proposed. Each semilocal functional has its own relaxations, and any other method is a single point on those of r²SCAN+rVV10. A film is a bulk cell, strained from its own composition's stress-free polar phase. The nearest checks against measurements follow, for r²SCAN+rVV10. The polarisation by the tetragonal route, against spontaneous ones inferred from Y-doped HfO2 films: 12% off on 3 values (mark 20%). This met our marks. That polarisation, against √3 times the remanent one of (111) HfO2 films with Ce, Y or Zr: 2.1 times as large on 5 values (mark 20%); the changes are 46% off; 2 of 2 go the right way. This missed our marks. A remanent value counts only the part of a film that is polar and switches."], "members": [{"member": "n = 0 (Hf16Zr16O64)", "r²SCAN+rVV10": 46.0, "r²SCAN": 43.3, "PBEsol": 46.9, "LDA": 50.5}, {"member": "n = 1 (Hf15Zr15Al2O63)", "note": "The polar phase isn't kept in r²SCAN.", "r²SCAN+rVV10": 34.9, "PBEsol": 36.7, "LDA": 40.7}, {"member": "n = 2 (Hf14Zr14Al4O62)", "note": "No value, as the polar phase relaxed to a structure nearer to the tetragonal phase."}], "agreement": {"margin": 0.3, "all methods": {"on_each_member's_sign": {"agree": 2, "disagree": 0}, "on_each_pair's_order": {"agree": 1, "disagree": 0}}, "PBEsol against r²SCAN+rVV10": {"on_each_member's_sign": {"agree": 2, "disagree": 0}, "on_each_pair's_order": {"agree": 1, "disagree": 0}, "mean_difference": 1.35, "mean_absolute_difference_as_percent_of_the_mean_size": 3.3, "mean_absolute_difference_in_changes_between_members_as_percent_of_their_mean_size": 8.1}, "LDA against r²SCAN+rVV10": {"on_each_member's_sign": {"agree": 2, "disagree": 0}, "on_each_pair's_order": {"agree": 1, "disagree": 0}, "mean_difference": 5.15, "mean_absolute_difference_as_percent_of_the_mean_size": 12.7, "mean_absolute_difference_in_changes_between_members_as_percent_of_their_mean_size": 11.7}}}, {"quantity": "the polarisation that reverses across the cation planes, in μC/cm²", "methods_and_checks": ["DFT, from structures that the learned potential PET-MAD proposed. Each semilocal functional has its own relaxations, and any other method is a single point on those of r²SCAN+rVV10. A film is a bulk cell, strained from its own composition's stress-free polar phase. The nearest checks against measurements follow, for r²SCAN+rVV10. The polarisation by the tetragonal route, against spontaneous ones inferred from Y-doped HfO2 films: 12% off on 3 values (mark 20%). This met our marks. That polarisation, against √3 times the remanent one of (111) HfO2 films with Ce, Y or Zr: 2.1 times as large on 5 values (mark 20%); the changes are 46% off; 2 of 2 go the right way. This missed our marks. A remanent value counts only the part of a film that is polar and switches."], "members": [{"member": "n = 0 (Hf16Zr16O64)", "r²SCAN+rVV10": 70.4, "r²SCAN": 72.5, "PBEsol": 69.8, "LDA": 68.1}, {"member": "n = 1 (Hf15Zr15Al2O63)", "note": "The polar phase isn't kept in r²SCAN.", "r²SCAN+rVV10": 76.1, "PBEsol": 74.7, "LDA": 72.8}, {"member": "n = 2 (Hf14Zr14Al4O62)", "note": "No value, as the polar phase relaxed to a structure nearer to the tetragonal phase."}], "agreement": {"margin": 0.3, "all methods": {"on_each_member's_sign": {"agree": 2, "disagree": 0}, "on_each_pair's_order": {"agree": 1, "disagree": 0}}, "PBEsol against r²SCAN+rVV10": {"on_each_member's_sign": {"agree": 2, "disagree": 0}, "on_each_pair's_order": {"agree": 1, "disagree": 0}, "mean_difference": -1.0, "mean_absolute_difference_as_percent_of_the_mean_size": 1.4, "mean_absolute_difference_in_changes_between_members_as_percent_of_their_mean_size": 14.0}, "LDA against r²SCAN+rVV10": {"on_each_member's_sign": {"agree": 2, "disagree": 0}, "on_each_pair's_order": {"agree": 1, "disagree": 0}, "mean_difference": -2.8, "mean_absolute_difference_as_percent_of_the_mean_size": 3.8, "mean_absolute_difference_in_changes_between_members_as_percent_of_their_mean_size": 17.5}}}]}